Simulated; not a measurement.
{"formula": "WPt3", "space_group": "I4/mmm", "property": "Bader charges", "method": {"name": "r²SCAN, with Bader's analysis of the density", "program": "our DFT code", "known_error": "In our tests on over 100 crystals, our DFT code's and VASP's mean charges of an element differed by 0.01 e in the median, and by about 0.3 e at most, in perchlorates, where our DFT code's match a calculation with all the electrons."}, "notes": ["Sites are numbered by element in the order of the structure's list, and are given only where an element's atoms differ by 0.05 e or more.", "A Bader charge is not an oxidation state: in a salt it's usually smaller, and in an alloy it also counts how the atoms share the space.", "Our own script averages the atoms' charges, and gives any maximum of the density on a bond between two like atoms of a non-metal or metalloid to those atoms.", "Electrons between the atoms, as in an electride, count as an atom's unless the density has a maximum there.", "The values leave out spin–orbit coupling."], "structure": {"cell": {"a": 3.89, "c": 8.031}, "sites": [["W", "2a", 0, 0, 0], ["Pt", "2b", 0, 0, 0.5], ["Pt", "4d", 0, 0.5, 0.25]], "relaxed_in": "r²SCAN", "starting_structure": "a calculated one from the Materials Project"}, "values": {"mean_charges_e": {"W": 1.37, "Pt": -0.46}, "charges_of_unlike_sites_e": {"Pt1": -0.49, "Pt2": -0.44}, "mean_basin_volumes_Å3": {"W": 12.8, "Pt": 16.0}}, "ground_state": {"method": "r²SCAN", "program": "our DFT code", "energy_above_hull_meV_per_atom": 54, "magnetic_order": "none"}, "notes_on_the_results": {"notes": ["The remaining notes are on the crystal's structure and ground state.", "Another structure of this formula, one from Alexandria in space group Pmmn, lies 39 meV per atom below the crystal."]}, "run_times": {"this_property": ["Our DFT code, r²SCAN single point with Bader charges (4 atoms, 3,456 k-points): 22 s on 4 vCPUs (Intel Xeon)."]}}